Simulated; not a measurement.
{"formula": "V2O3", "space_group": "Iba2", "property": "phonon spectrum", "method": {"name": "harmonic phonons by finite displacements in r²SCAN+U", "program": "The DFT code for the forces and phonopy 4.13 for the interpolation, with our own scripts for the force constants and sums", "known_error": "In our tests of r²SCAN on magnetic insulators, mostly with a U, the highest optical frequency at Γ, without any longitudinal shift, was typically 1% from the measured one and at worst 35% (17 crystals), and the entropy, which lacks the spins' part, up to 22% too low (4)."}, "notes": ["The force constants are from frozen waves at 5 distinct wavevectors, on a superlattice that is at least 16 Å across.", "The LO–TO splitting is from Born charges and ε∞ found by perturbation theory with PBEsol+U, on the crystal as relaxed in PBEsol+U, with a U of 2.4 eV on V, so the longitudinal modes and the highest frequency are less sure than the rest.", "The optical frequencies at Γ are without the shift of the longitudinal modes.", "The sums over the modes are given whether or not the crystal survives to each temperature, and leave out anharmonicity, thermal expansion and the spins' part.", "An instability between the calculated wavevectors could be missed, as could a weak one to a uniform strain.", "The Debye temperature is that of a Debye spectrum with the same mean frequency, and can lie far from the usual one, which rests on the sound waves.", "The dispersion's lines are in the reciprocal axes of the conventional cell, and run from Γ up to the wave that doubles the primitive cell. A point with * is interpolated, which is least sure for the lowest branches, and can make a real mode imaginary. At ζ = 0 the longitudinal modes have their shift for that direction. Only the lowest and the highest modes are listed, and … stands for the rest.", "Wavevectors q are in the reciprocal axes of the conventional cell.", "The remaining notes are on the crystal's structure and ground state.", "The crystal's structure is within 0.1 Å of space group Ibca.", "In our tests on oxides, the gap in r²SCAN with a U missed measured ones by 0.5 eV on average, and was about as often too wide as too narrow.", "r²SCAN+U can choose the wrong magnetic order, or give one to a crystal that really has none.", "With a U, an order of the d orbitals can distort a crystal far more than it really does."], "caution": "Some of these results are doubtful; see the notes after them.", "values": {"has_imaginary_modes": false, "highest_frequency_cm-1": 695, "optical_frequencies_at_gamma_cm-1": [151, 155, 157, 158, 164, 172, 178, 186, 189, 190, 192, 196, 197, 202, 206, 214, 236, 237, 238, 240, 245, 245, 255, 256, 256, 259, 262, 265, 269, 273, 308, 308, 309, 317, 319, 322, 323, 325, 325, 328, 329, 332, 354, 360, 362, 367, 368, 372, 372, 373, 378, 385, 390, 392, 394, 395, 400, 404, 407, 408, 410, 416, 418, 418, 419, 420, 421, 424, 425, 427, 432, 433, 433, 433, 436, 441, 442, 446, 449, 465, 471, 471, 475, 476, 478, 481, 488, 493, 503, 505, 505, 507, 513, 515, 516, 518, 520, 522, 531, 554, 555, 568, 569, 576, 583, 583, 629, 630, 631, 632, 637, 652, 654, 662, 666, 667, 675], "highest_longitudinal_frequency_at_gamma_cm-1": 688, "frequencies_at_zone_boundary_cm-1": {"q = (1/2, 0, 1/2)": [96, 96, 112, 112, 144, 144, 162, 162, 172, 172, 182, 182, 190, 190, 199, 199, 208, 208, 219, 219, 223, 223, 229, 229, 235, 235, 250, 250, 263, 263, 268, 268, 297, 297, 304, 304, 311, 311, 337, 337, 343, 343, 349, 349, 357, 357, 362, 362, 371, 371, 373, 373, 375, 375, 381, 381, 387, 387, 389, 389, 398, 398, 403, 403, 406, 406, 413, 413, 420, 420, 429, 429, 433, 433, 436, 436, 443, 443, 447, 447, 458, 458, 463, 463, 467, 467, 480, 480, 489, 489, 493, 493, 502, 502, 514, 514, 520, 520, 528, 528, 548, 548, 552, 552, 579, 579, 590, 590, 616, 616, 631, 631, 643, 643, 654, 654, 672, 672, 684, 684], "q = (0, 1/2, 1/2)": [97, 97, 110, 110, 143, 143, 160, 160, 176, 176, 186, 186, 191, 191, 198, 198, 204, 204, 217, 217, 223, 223, 229, 229, 234, 234, 248, 248, 264, 264, 267, 267, 295, 295, 306, 306, 317, 317, 336, 336, 347, 347, 351, 351, 355, 355, 360, 360, 364, 364, 368, 368, 373, 373, 380, 380, 384, 384, 395, 395, 402, 402, 407, 407, 411, 411, 415, 415, 421, 421, 425, 425, 430, 430, 435, 435, 438, 438, 448, 448, 456, 456, 462, 462, 473, 473, 477, 477, 484, 484, 496, 496, 505, 505, 517, 517, 520, 520, 526, 526, 550, 550, 552, 552, 580, 580, 590, 590, 614, 614, 633, 633, 640, 640, 655, 655, 675, 675, 681, 681], "q = (1/2, 1/2, 0)": [98, 99, 109, 110, 141, 146, 160, 165, 171, 173, 176, 182, 189, 191, 202, 206, 207, 211, 215, 216, 222, 222, 228, 231, 235, 238, 248, 250, 264, 264, 265, 268, 296, 297, 304, 306, 311, 312, 338, 339, 342, 344, 347, 349, 355, 357, 357, 361, 365, 367, 372, 372, 373, 376, 381, 385, 386, 387, 392, 395, 396, 397, 405, 408, 410, 414, 414, 416, 416, 418, 420, 425, 427, 433, 436, 440, 441, 444, 448, 452, 458, 458, 460, 460, 471, 472, 477, 477, 480, 482, 497, 498, 507, 511, 514, 517, 519, 522, 525, 526, 544, 550, 554, 556, 582, 584, 586, 587, 612, 614, 630, 632, 642, 643, 651, 658, 670, 673, 686, 686], "q = (0, 0, 1)": [123, 124, 129, 134, 138, 156, 159, 159, 162, 166, 168, 168, 169, 173, 174, 187, 197, 198, 199, 207, 228, 244, 247, 249, 255, 259, 261, 261, 262, 266, 267, 270, 274, 275, 318, 320, 324, 331, 332, 333, 335, 337, 341, 342, 343, 352, 356, 357, 364, 365, 374, 376, 376, 377, 378, 383, 383, 385, 386, 391, 394, 398, 399, 406, 408, 409, 414, 414, 417, 420, 425, 428, 430, 432, 435, 439, 440, 443, 449, 452, 453, 453, 458, 462, 467, 467, 471, 475, 487, 491, 493, 497, 501, 504, 512, 512, 518, 530, 541, 543, 543, 547, 549, 558, 560, 564, 573, 615, 625, 627, 629, 639, 640, 642, 656, 658, 664, 675, 688, 695]}, "dispersion_cm-1": {"(ζ, 0, 0)": {"ζ = 0": [0, 0, 0, 151, 157, 158, 160, 164, 172, 178, 189, 190, 191, 194, 196, 197, 202, "…", 662, 665, 667, 675, 688], "ζ = 1/2*": [77, 78, 138, 139, 150, 150, 153, 157, 165, 171, 178, 178, 181, 182, 193, "…", 665, 667, 672, 682, 692], "ζ = 1": [123, 124, 129, 134, 138, 156, 159, 159, 162, 166, 168, 168, 169, 173, 174, "…", 658, 664, 675, 688, 695]}, "(0, ζ, 0)": {"ζ = 0": [0, 0, 0, 151, 155, 157, 158, 164, 172, 178, 186, 189, 190, 192, 196, 197, 202, "…", 662, 666, 667, 675, 676], "ζ = 1/2*": [74, 78, 139, 141, 148, 149, 150, 158, 165, 167, 173, 182, 184, 186, 188, "…", 657, 661, 680, 682, 686], "ζ = 1": [123, 124, 129, 134, 138, 156, 159, 159, 162, 166, 168, 168, 169, 173, 174, "…", 658, 664, 675, 688, 695]}, "(0, 0, ζ)": {"ζ = 0": [0, 0, 0, 152, 155, 157, 158, 164, 172, 178, 186, 189, 190, 192, 197, 200, 202, "…", 654, 662, 666, 667, 675, 675], "ζ = 1/2*": [77, 79, 137, 144, 144, 147, 148, 160, 165, 168, 178, 180, 181, 186, 189, "…", 662, 664, 676, 676, 688], "ζ = 1": [123, 124, 129, 134, 138, 156, 159, 159, 162, 166, 168, 168, 169, 173, 174, "…", 658, 664, 675, 688, 695]}}, "density_of_states": {"bin_width_cm-1": 40, "percent_of_modes": [0, 0, 2, 4, 6, 8, 6, 4, 9, 12, 13, 9, 8, 6, 3, 4, 5, 1]}, "mean_frequency_cm-1": 390, "mean_frequency_by_element_cm-1": {"V": 289, "O": 457}, "debye_temperature_of_the_mean_frequency_K": 748, "widest_gap_cm-1": 0, "zero_point_energy_meV_per_atom": 72.5, "vibrational_free_energy_meV_per_atom": {"50 K": 72, "100 K": 72, "200 K": 66, "298 K": 54, "600 K": -18, "1000 K": -169}, "vibrational_entropy_J_per_K_mol_atoms": {"50 K": 0.4, "100 K": 2.3, "200 K": 8.6, "298 K": 15.1, "600 K": 29.9, "1000 K": 42.0}, "isochoric_heat_capacity_J_per_K_mol_atoms": {"50 K": 1.1, "100 K": 5.1, "200 K": 13.7, "298 K": 18.5, "600 K": 23.0, "1000 K": 24.2}, "isochoric_specific_heat_at_298_K_J_per_g_K": 0.616, "mean_on_site_force_constant_N_per_m": {"V": 292, "O": 212}, "rms_displacement_along_one_axis_at_298_K_Å": {"V": 0.059, "O": 0.068}, "rms_displacement_along_one_axis_at_0_K_Å": {"V": 0.037, "O": 0.051}, "rms_displacement_by_axis_at_298_K_Å": {"V": {"a": 0.059, "b": 0.058, "c": 0.06}, "O": {"a": 0.068, "b": 0.067, "c": 0.068}}}, "measured": ["Measured on V2O3 (phase not stated): Debye temperature 610 K (150 to 273 K, calorimetric).", "Measured on V2O3 (phase not stated): Debye temperature 643 K (150 to 273 K, from elastic constants).", "Measured on V2O3 (α-Al2O3 type (trigonal), R-3c): Debye temperature 621.3 K (single crystal, 273 K, from elastic constants, from Hill average moduli, ultrasonic pulse).", "Measured on V2O3 (R-3c): heat capacity 103.2 J/(mol K), or 20.64 J/(K·mol of atoms) (298.15 K, evaluated compilation).", "Measured on V2O3 (R-3c): heat capacity 101 J/(mol K) (298.15 K).", "Measured on V2O3 (R-3c): standard entropy 19.73 J/(K·mol of atoms) (298 K).", "Measured on V2O3 (R-3c): standard entropy 23.58 cal/(mol K) (298 K).", "Measured on V2O3 (corundum, R-3c): standard entropy 23.5 cal/(mol K) (298.15 K)."], "structure": {"cell": {"a": 9.404, "b": 9.488, "c": 9.328}, "sites": [["V", "4a", 0, 0, 0], ["V", "4b", 0, 0.5, 0.0611], ["V", "8c", 0.0017, 0.2492, 0.2802], ["V", "8c", 0.2168, 0.2499, 0.0297], ["V", "8c", 0.2489, 0.4688, 0.7807], ["O", "8c", 0.0931, 0.3915, 0.9057], ["O", "8c", 0.0944, 0.1076, 0.154], ["O", "8c", 0.1318, 0.3501, 0.6345], ["O", "8c", 0.1328, 0.1482, 0.4271], ["O", "8c", 0.1401, 0.1211, 0.8761], ["O", "8c", 0.1408, 0.3791, 0.1835]], "relaxed_in": "r²SCAN+U (U = 1 eV on V)", "starting_structure": "a calculated one from the Materials Project"}, "ground_state": {"method": "r²SCAN+U", "program": "dft", "energy_above_hull_meV_per_atom": 0, "magnetic_order": "antiferromagnetic", "kind_of_order_is_decided_in_this_method": false}, "notes_on_the_results": {"notes": ["The zone's boundary is listed only where a wave doubles the cell. The softest mode there has 72% of its kinetic energy on V and 28% on O.", "The spectrum has no gap wider than 6 cm⁻¹.", "The forces are those of its calculated antiferromagnetic order at 0 K.", "Its d or f orbitals are ordered, and how its modes split depends on which of their states the search found.", "The remaining notes are on the crystal's structure and ground state.", "The crystal's relaxation began in space group Ia-3 with 40 atoms in the primitive cell, and didn't keep that symmetry.", "The magnetic order is undecided, since the lowest states are too close to rank with confidence."]}, "run_times": {"this_property": ["r²SCAN+U single point, 63 runs (40 atoms, 6×6×6 k-mesh, spin-polarised): 5.1 to 27 min each on 16 vCPUs, summing to 8.4 h.", "r²SCAN+U single point, 212 runs (80 atoms, 108 k-points, spin-polarised): 7.8 to 16 min each on 32 vCPUs (AMD EPYC), summing to 35 h.", "PBEsol+U single point, 4 runs (40 atoms, spin-polarised): from 19 s (3×3×3 k-mesh) to 97 s (128 k-points) on 16 vCPUs (AMD EPYC), summing to 3.6 min.", "PBEsol+U search for the lowest filling of the orbitals (40 atoms, 2×2×2 k-mesh, spin-polarised, light settings): 2.2 min on 16 vCPUs (AMD EPYC).", "PBEsol+U relaxation (40 atoms, 45 k-points, spin-polarised, 6 steps): 71 s on 16 vCPUs (AMD EPYC).", "PBEsol+U single point with band energies, 2 runs (40 atoms, 96 k-points, spin-polarised): 64 s (bands at 25 k-points) and 2.5 min (bands at 80 k-points) on 16 vCPUs (AMD EPYC).", "PBEsol+U DFPT permittivity and Born charges with their ground state (40 atoms, 4×4×4 k-mesh, 4×4×4 k-mesh for the field's response in a reduced basis, spin-polarised): 14 min on 32 vCPUs (AMD EPYC).", "phonopy, phonon spectrum and thermal properties from given force constants (40 atoms): 10 s on 4 vCPUs (AMD EPYC).", "phonopy, phonon density of states from given force constants (40 atoms): 4 s on 4 vCPUs (AMD EPYC).", "phonopy, phonon dispersion from given force constants (40 atoms): 3 s on 4 vCPUs (AMD EPYC).", "Together these used 1268 vCPU-hours."]}}